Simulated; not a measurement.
{"formula": "TlRuCl6", "space_group": "C2/c", "property": "band gap", "method": {"name": "HSE06, without phonons or spin–orbit coupling", "program": "dft", "known_error": "In our one test on a magnet of a 4d or 5d metal HSE06's gap was about 2 eV wider than the measured one, and in 44 magnetic insulators of 3d metals it missed by 0.7 eV on average."}, "notes": ["Whether the gap is direct is judged in the zone of the magnetic cell, which is twice as large as the crystal's primitive cell and folds its bands.", "Spin–orbit coupling, which is left out, may change this gap.", "The remaining notes are on the crystal's structure and ground state.", "The magnetic orders were compared without spin–orbit coupling, which is strong on Ru, and can change which is lowest.", "r²SCAN+rVV10 can choose the wrong magnetic order, or give one to a crystal that really has none."], "caution": "The crystal's structure or ground state is in some doubt; see the notes after the results.", "values": {"band_gap_eV": 0.64, "gap_type": "direct", "least_direct_gap_eV": 0.64, "band_gap_with_spin_orbit_eV": null}, "structure": {"cell": {"a": 9.68, "b": 8.105, "c": 10.51, "beta": 93.48}, "sites": [["Tl", "4e", 0, 0.5132, 0.25], ["Ru", "4c", 0.25, 0.25, 0], ["Cl", "8f", 0.0332, 0.1748, 0.9207], ["Cl", "8f", 0.1862, 0.2082, 0.2065], ["Cl", "8f", 0.1827, 0.4766, 0.5067]], "relaxed_in": "r²SCAN+rVV10", "starting_structure": "a calculated one from the Alexandria database"}, "ground_state": {"method": "r²SCAN+rVV10", "program": "dft", "energy_above_hull_meV_per_atom": 22, "band_gap_eV": 0.26, "band_gap_with_spin_orbit_eV": 0.21, "magnetic_order": "antiferromagnetic"}, "notes_on_the_results": {"notes": ["HSE06 with spin–orbit coupling isn't set up here for magnets. The change that the coupling makes in r²SCAN+rVV10 would leave a gap of 0.59 eV, but what it does to this partly filled shell there needn't hold in HSE06.", "The remaining notes are on the crystal's structure and ground state.", "The ground state's band edges weren't searched for again with spin–orbit coupling, so its gap with that may be too wide."]}, "run_times": {"this_property": ["HSE06 single point with band energies, 3 runs (32 atoms, 12 k-points, spin-polarised): from 52 s (bands at 7 k-points) to 2.5 min (bands at 9 k-points) on 32 vCPUs, summing to 5.5 min.", "PBEsol+U single point, 6 runs (32 atoms, 6 k-points, spin-polarised): 11 to 25 s each on 4 vCPUs, summing to 2.0 min.", "PBEsol+U search for the lowest filling of the orbitals (32 atoms, 6 k-points, spin-polarised, light settings): 5.2 min on 4 vCPUs (Intel Xeon).", "Together these used 3.4 vCPU-hours."]}}